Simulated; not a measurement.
{"formula": "Be2B", "space_group": "Fm-3m", "property": "a first look at the mean thermal expansion and, from orthorhombic up, each axis's", "method": {"name": "quasi-harmonic phonons in a learned potential, starting from the crystal as relaxed in r²SCAN", "program": "the learned potential PET-MAD", "settings": {"potential": "PET-MAD"}, "run_in": "PET-MAD", "by_quantity": ["bulk modulus: PET-MAD, Reuss's bound at 300 K, on a structure that the potential relaxed and DFT didn't", "Grüneisen parameter, linear thermal expansion: PET-MAD, quasi-harmonic to first order, on a structure that the potential relaxed and DFT didn't, at 300 K", "heat capacity: PET-MAD, quasi-harmonic to first order, at constant pressure, on a structure that the potential relaxed and DFT didn't, at 300 K", "mean linear thermal expansion: PET-MAD, quasi-harmonic to first order, on a structure that the potential relaxed and DFT didn't"], "in_general": "The potential, not DFT, relaxes the crystal, whose phonons are calculated with it pulled and pushed. Grüneisen's relation gives the expansion, at the volume of 0 K. A potential's phonons can change erratically with strain. Which axis expands most is often wrong. The potential gives the forces and stresses. Our own scripts relax the crystal and take its compliance and force constants by finite differences, phonopy interpolates those, and the scripts sum over the modes.", "caveats": ["This first-order formula was chosen here over the full quasi-harmonic one because it matched measured expansions better, and this crystal may have been among those compared."]}, "values": {"mean_linear_thermal_expansion_at_300_K_by_a_learned_potential_in_10⁻⁶/K": 11.0, "mean_linear_thermal_expansion_from_300_to_1000_K_by_a_learned_potential_in_10⁻⁶/K": 15.7, "mean_Grüneisen_parameter_at_300_K_by_a_learned_potential": 1.25, "thermal_pressure_coefficient_at_300_K_by_a_learned_potential_in_MPa/K": 3.96, "Reuss_bulk_modulus_at_300_K_by_a_learned_potential_in_GPa": "118.3 (and 125.8 at 0 K without vibrations)", "heat_capacity_at_constant_pressure_at_300_K_by_a_learned_potential_in_J/(K·mol_of_atoms)": 15.8, "thermal_expansion_along_a_at_300_K_by_a_learned_potential_in_10⁻⁶/K": 11.0, "thermal_expansion_along_b_at_300_K_by_a_learned_potential_in_10⁻⁶/K": 11.0, "thermal_expansion_along_c_at_300_K_by_a_learned_potential_in_10⁻⁶/K": 11.0}, "structure": {"cell": {"a": 4.571}, "sites": [["Be", "8c", 0.25, 0.25, 0.25], ["B", "4a", 0, 0, 0]], "relaxed_in": "r²SCAN", "starting_structure": "a measured one from the Crystallography Open Database"}, "notes_on_the_results": {"notes": ["Thermal expansion, quasi-harmonic to first order, in the learned potential PET-MAD, which learned r²SCAN. The potential itself relaxed the crystal, to 7.98 Å³ per atom, and every value here is for that structure, which DFT didn't relax. The phonons are on a dense mesh, with the crystal pulled and pushed a little. It leaves out electrons, spins, defects, melting and other changes of phase, and any anharmonicity beyond the modes' shift with strain.", "At 300 K the mean linear coefficient is 11.0 × 10⁻⁶/K. The mean coefficient is 1.1 at 100 K, 6.6 at 200 K, 13.6 at 400 K, 15.1 at 500 K, 16.5 at 700 K and 17.4 at 1000 K, and averages 15.7 from 300 to 1000 K. The modes and the stiffness are kept as at 0 K, so a real crystal's coefficient usually rises further when hot.", "At 300 K the coefficient is the mean Grüneisen parameter, 1.25, times the heat capacity, 3.17 J/(K cm³), over three times the bulk modulus, 119.5 GPa by Reuss's bound, all at the volume that zero-point motion gives at 0 K. The first two multiply to the thermal pressure coefficient, by which the pressure rises at fixed volume: 3.96 MPa/K.", "The lowest third of the modes, at 372 cm⁻¹ on average and with 69% of their kinetic energy on Be, have a Grüneisen parameter of 1.07, and add 3.9 × 10⁻⁶/K to the mean coefficient. For the middle third (503 cm⁻¹, 85% on Be) those are 1.27 and 3.8, and for the highest (644 cm⁻¹, 54% on B) 1.50 and 3.4.", "Zero-point motion changes the static crystal's volume by +2.05%, and warming to 300 K by a further +0.39%. That takes the bulk modulus from the static crystal's 125.8 GPa to 118.3. The heat capacity at 300 K is 15.6 J/(K·mol of atoms) at constant volume, and 15.8 at constant pressure."]}, "run_times": {"this_calculation": ["The learned potential PET-MAD, relaxation (3 atoms): 12 s on 4 vCPUs (AMD EPYC).", "The learned potential PET-MAD, relaxation, and quasi-harmonic phonons in supercells (3-atom unit cell): 51 s on 4 vCPUs (AMD EPYC).", "Together these used 4.2 vCPU-minutes."]}}